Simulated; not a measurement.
{"formula": "FeBr2", "space_group": "C2/m", "property": "an error bar on a formation energy", "method": {"name": "BEEF-vdW's ensemble, starting from the crystal as relaxed in r²SCAN+U+rVV10 (U = 2.5 eV on Fe)", "program": "VASP 6.6.1", "settings": {"compare": "elements"}, "run_in": "BEEF-vdW", "as_run": ["Energies in BEEF-vdW, by VASP. Each spread is one standard deviation over its ensemble of functionals, with the structures and densities held.", "The crystal was relaxed again in BEEF-vdW, from its ground state's magnetic order, and its volume grew by 7.3% and its space group became P-3m1.", "In BEEF-vdW the crystal relaxed again into space group P-3m1. So a difference from a value for the ground state's structure may be partly the structure's."], "by_quantity": ["formation energy: BEEF-vdW, with its ensemble's spread"], "in_general": "The crystal, its elements and competing phases are relaxed in BEEF-vdW, which has an ensemble of variants (Wellendorff et al., 2012). All variants are GGAs with the same dispersion, so their spread misses shared errors. Of our 124 nonmagnetic compounds, 65% had a measured enthalpy within one spread. BEEF-vdW's formation enthalpies averaged 0.18 eV per atom too shallow for insulators, 0.12 for carbides, nitrides and borides, and about right for intermetallics. VASP gives the energies, their parts, forces and stresses, and ASE makes the ensemble's members from the parts. Our own scripts step the structures to their minima, take differences between phases, and work out the members' spread and shares."}, "notes": ["Energies in BEEF-vdW, by VASP. Each spread is one standard deviation over its ensemble of functionals, with the structures and densities held.", "It wasn't set against any competing phase.", "BEEF-vdW is run without the Hubbard U that the ground state had on Fe, so a partly filled shell's gap may shrink or close.", "All the ensemble's functionals are GGAs, so its spread leaves out what a U or exact exchange would do to d or f electrons with moments. Our 124 test compounds had no moments."], "values": {"formation_energy_in_BEEF-vdW_in_eV_per_atom": "-0.48 (relaxed again into space group P-3m1)", "spread_of_the_formation_energy_over_BEEF-vdW's_ensemble_in_eV_per_atom": "0.121 (relaxed again into space group P-3m1)"}, "structure": {"cell": {"a": 6.597, "b": 3.729, "c": 6.22, "beta": 90.11}, "sites": [["Fe", "2a", 0, 0, 0], ["Br", "4i", 0.3339, 0, 0.7597]], "relaxed_in": "r²SCAN+U+rVV10 (U = 2.5 eV on Fe)", "starting_structure": "a measured one from the Crystallography Open Database"}, "notes_on_the_results": {"notes": ["The crystal was relaxed again in BEEF-vdW, from its ground state's magnetic order, and its volume grew by 7.3% and its space group became P-3m1.", "Formation energy: −0.480 eV per atom, with a spread of 0.121, from ferromagnetic bcc Fe (space group Im-3m) and solid Br₂ (space group Cmce).", "In BEEF-vdW the crystal relaxed again into space group P-3m1. So a difference from a value for the ground state's structure may be partly the structure's."], "on_the_method": {"uncertainty_of_the_calculation": {"formation energy": "0.12 eV per atom"}}}, "run_times": {"this_calculation": ["VASP, BEEF-vdW single point (6 atoms, 30 k-points, spin-polarised, light settings): 89 s on 16 vCPUs (Intel Xeon).", "The learned potential PET-OMat, finite-difference Hessian to precondition DFT's relaxation, 2 runs (6 atoms): 9 to 11 s each on 4 vCPUs (Intel Xeon).", "VASP, BEEF-vdW relaxation, 2 runs (6 atoms, spin-polarised): 10 min (128 k-points, 5 steps) and 37 min (288 k-points, 4 steps) on 16 vCPUs (AMD EPYC).", "VASP, BEEF-vdW single point with its error ensemble, 3 runs: from 30 s (4 atoms, 144 k-points) to 8.7 min (6 atoms, 288 k-points, spin-polarised) on 16 vCPUs (AMD EPYC), summing to 9.7 min.", "Together these used 16 vCPU-hours."]}}